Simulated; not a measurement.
{"formula": "Zn4B6O12S", "space_group": "I-43m", "property": "relaxed structure and formation energy", "method": {"name": "r²SCAN", "program": "dft", "known_error": "On oxides and halides in our tests, it missed measured formation enthalpies by 0.07 eV per atom and volumes by 1% on average. Its competing phases and elements may have used any of our builds. Put on one zero, their energies agreed within 0.13 meV per atom in nine of ten, but about one magnetic run in fifty ended in another state."}, "notes": ["A learned potential took the relaxation's first steps, and DFT finished it. No distortion of lower symmetry was looked for, except any that an order of spins or orbitals brings, so the crystal may be unstable against one.", "The hull is built from a list of measured and predicted phases of these elements, in the same method. Most of those were relaxed by a learned potential and then loosely by DFT, which in a few left the potential's cell as it was.", "Our list of phases has no other structure of this formula, so none was compared.", "The gap in r²SCAN is typically 20 to 30% too narrow, by our tests."], "values": {"formation_energy_eV_per_atom": -2.263, "energy_above_hull_meV_per_atom": 0, "cohesive_energy_eV_per_atom": 5.74, "band_gap_eV": 5.37, "gap_is_direct": true, "least_direct_gap_eV": 5.37, "density_g_per_cm3": 4.13, "volume_Å3_per_atom": 9.63, "magnetic_order": "none", "dimensions_of_bonding": 3, "is_polar": false, "nearest_neighbours_Å": {"B–O": 1.48, "Zn–O": 1.96, "Zn–S": 2.26}, "neighbours": {"Zn": "3 O at 1.96 Å and 1 S at 2.26 Å [ZnO₃S tetrahedron, angles 102 to 116°]", "B": "4 O at 1.48 Å", "O": "2 B at 1.48 Å (132° apart) and 1 Zn at 1.96 Å", "S": "4 Zn at 2.26 Å"}, "shortest_distances_of_other_pairs_Å": {"Zn–Zn": 3.69}, "lowest_mixture_of_other_formulas": [{"formula": "Zn4B6O13", "space_group": "I-43m", "share_of_atoms": 0.6, "formation_energy_eV_per_atom": -2.308, "structure_is_from": "the Materials Project"}, {"formula": "ZnB4O7", "space_group": "Pbca", "share_of_atoms": 0.313, "formation_energy_eV_per_atom": -2.442, "structure_is_from": "the Materials Project"}, {"formula": "ZnS", "space_group": "F-43m", "share_of_atoms": 0.087, "formation_energy_eV_per_atom": -0.982, "structure_is_from": "the Materials Project"}], "energy_above_that_mixture_meV_per_atom": -28}, "measured": ["Measured at 300 K: a = 7.637 Å (Liu et al., ACS Applied Materials & Interfaces, 2020; COD 4517910). The relaxed volume is 0.6% smaller. In the measured cell, the relaxed fractional coordinates put every atom within 0.02 Å of its measured place.", "Measured: volume 9.67 Å³/atom (100 K, diffraction).", "Measured: volume 9.68 Å³/atom (180 K, diffraction).", "Measured: volume 9.68 Å³/atom (220 K, diffraction)."], "structure": {"cell": {"a": 7.622}, "sites": [["Zn", "8c", 0.1711, 0.1711, 0.1711], ["B", "12d", 0.25, 0.5, 0], ["O", "24g", 0.1429, 0.1429, 0.425], ["S", "2a", 0, 0, 0]], "relaxed_in": "r²SCAN", "before_relaxation": {"source": "a measured one from the Crystallography Open Database", "space_group": "I-43m", "cell": {"a": 7.637}, "sites": [["Zn", "8c", 0.1719, 0.1719, 0.1719], ["B", "12d", 0.25, 0.5, 0], ["O", "24g", 0.1431, 0.1431, 0.4247], ["S", "2a", 0, 0, 0]]}}, "notes_on_the_results": {"notes": ["Through its 3 O and 1 S, Zn shares corners with 3 Zn (Zn–S–Zn 109°) and 6 B. Through its 4 O, B shares corners with 4 Zn and 4 B (B–O–B 132°).", "The formation energy is relative to hcp Zn, α-rhombohedral B, O₂ molecules and orthorhombic S₈.", "The relaxed crystal is itself among the listed phases, and the Materials Project or the COD lists a sample in its space group.", "No moments survive from a start with parallel spins.", "The band gap is direct, at Γ."]}, "run_times": {"relaxation_and_ground_state": ["r²SCAN single point, 2 runs (23 atoms): 18 s (4×4×4 k-mesh, spin-polarised) and 24 s (6×6×6 k-mesh) on 4 vCPUs (AMD EPYC).", "r²SCAN relaxation (23 atoms, 4×4×4 k-mesh, 5 steps): 15 s on 4 vCPUs (AMD EPYC).", "r²SCAN single point with band energies, 2 runs (23 atoms, 4×4×4 k-mesh): 19 s (bands at 32 k-points) and 24 s (bands at 16 k-points) on 4 vCPUs (AMD EPYC).", "Together these used 6.7 vCPU-minutes."]}}